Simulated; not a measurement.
{"formula": "La4CuZnRh2O12", "space_group": "P-1", "property": "relaxed structure and formation energy", "method": {"name": "r²SCAN+U (U = 3 eV on Cu)", "program": "dft", "known_error": "On oxides, oxysalts and halides of mono- and divalent Cu in our tests, each left out of the fit of its elements' energies, it missed measured formation enthalpies by 0.02 eV per atom on average. Its competing phases and elements may have used any of our builds. Put on one zero, their energies agreed within 0.13 meV per atom in nine of ten, but about one magnetic run in fifty ended in another state."}, "notes": ["A learned potential took the relaxation's first steps, and DFT finished it. No distortion of lower symmetry was looked for, except any that an order of spins or orbitals brings, so the crystal may be unstable against one.", "The hull is built from a list of measured and predicted phases of these elements, in the same method. Most of those were relaxed by a learned potential and then loosely by DFT, which in a few left the potential's cell as it was.", "The energies of the metals with a U, and of O₂, F₂ and Cl₂, each have a shift that is fitted to measured formation enthalpies.", "A label such as La1 counts that element's sites, in the structure's order.", "Our list of phases has no other structure of this formula, so none was compared.", "The calculation leaves out spin–orbit coupling, which is strong on Rh, and can change or remove the moments, and with them the order and any gap.", "r²SCAN+U can choose the wrong magnetic order, or give one to a crystal that really has none.", "Where Cu is beyond divalent, the gap and the moments can be false: r²SCAN with a U gave both to LaCuO₃, whose films are paramagnetic metals (Wang et al., arXiv:2504.07369, 2025)."], "caution": "Some of these results are doubtful; see the notes after them.", "values": {"formation_energy_eV_per_atom": -2.493, "energy_above_hull_meV_per_atom": 4, "band_gap_eV": 0.08, "gap_is_direct": false, "least_direct_gap_eV": 0.17, "density_g_per_cm3": 7.22, "volume_Å3_per_atom": 12.45, "magnetic_order": "ferromagnetic", "kind_of_order_is_decided_in_this_method": true, "net_moment_μB_per_formula_unit": 3.0, "dimensions_of_bonding": 3, "is_polar": false, "nearest_neighbours_Å": {"Rh–O": 1.96, "Cu–O": 1.99, "Zn–O": 2.03, "La–O": 2.4}, "neighbours": {"La1 and La2": "8 O at 2.40 to 2.79 Å [2 more O at 3.25 to 3.32 Å]", "Cu": "6 O (2 at 1.99, 2 at 2.05 and 2 at 2.20 Å) [CuO₆ octahedron, uneven bonds]", "Zn": "6 O (2 at 2.03, 2 at 2.09 and 2 at 2.13 Å) [ZnO₆ octahedron]", "Rh1 and Rh2": "6 O at 1.96 to 2.05 Å [RhO₆ octahedron]", "O1": "1 Cu at 1.99 Å, 1 Rh at 2.05 Å (Cu–O–Rh 151°) and 2 La at 2.40 and 2.50 Å", "O2 and O4": "1 Rh at 1.99 to 2.00 Å, 1 Zn at 2.09 to 2.13 Å (Rh–O–Zn 152 to 154°) and 3 La at 2.44 to 2.79 Å", "O3 and O5": "1 Cu at 2.05 to 2.20 Å, 1 Rh at 1.96 to 2.05 Å and 3 La at 2.40 to 2.72 Å", "O6": "1 Rh at 2.00 Å, 1 Zn at 2.03 Å (Rh–O–Zn 152°) and 2 La at 2.41 and 2.49 Å"}, "shortest_distances_of_other_pairs_Å": {"La–Cu": 3.2, "La–Rh": 3.2, "La–Zn": 3.23, "La–La": 3.88, "Cu–Rh": 3.91, "Zn–Rh": 3.91}, "lowest_mixture_of_other_formulas": [{"formula": "La2CuRhO6", "space_group": "P2_1/m", "share_of_atoms": 0.5, "formation_energy_eV_per_atom": -2.401, "structure_is_by_analogy": true}, {"formula": "La2ZnRhO6", "space_group": "P2_1/c", "share_of_atoms": 0.5, "formation_energy_eV_per_atom": -2.592, "structure_is_from": "the Materials Project"}], "energy_above_that_mixture_meV_per_atom": 4}, "structure": {"cell": {"a": 5.59, "b": 5.702, "c": 7.811, "alpha": 90.2, "beta": 90.21, "gamma": 90.89}, "sites": [["La", "2i", 0.0105, 0.551, 0.7535], ["La", "2i", 0.4903, 0.0511, 0.7521], ["Cu", "1a", 0, 0, 0], ["Zn", "1h", 0.5, 0.5, 0.5], ["Rh", "1b", 0, 0, 0.5], ["Rh", "1e", 0.5, 0.5, 0], ["O", "2i", 0.0889, 0.023, 0.2461], ["O", "2i", 0.2007, 0.2849, 0.5462], ["O", "2i", 0.2005, 0.2965, 0.9549], ["O", "2i", 0.2839, 0.7991, 0.5436], ["O", "2i", 0.3136, 0.7817, 0.9532], ["O", "2i", 0.4149, 0.5217, 0.2476]], "relaxed_in": "r²SCAN+U (U = 3 eV on Cu)", "before_relaxation": {"source": "a calculated one from the Materials Project", "space_group": "P-1", "cell": {"a": 5.596, "b": 5.685, "c": 7.944, "alpha": 90.25, "beta": 90.04, "gamma": 90.05}, "sites": [["La", "2i", 0.009, 0.5499, 0.7517], ["La", "2i", 0.4903, 0.0507, 0.7508], ["Cu", "1a", 0, 0, 0], ["Zn", "1h", 0.5, 0.5, 0.5], ["Rh", "1b", 0, 0, 0.5], ["Rh", "1e", 0.5, 0.5, 0], ["O", "2i", 0.0889, 0.0233, 0.2511], ["O", "2i", 0.196, 0.2917, 0.5464], ["O", "2i", 0.204, 0.2987, 0.9533], ["O", "2i", 0.2932, 0.8011, 0.5464], ["O", "2i", 0.3009, 0.7932, 0.9533], ["O", "2i", 0.4113, 0.5232, 0.2477]]}}, "notes_on_the_results": {"notes": ["Through its 8 O, La1 shares faces with 1 Cu and 1 Rh, edges with 4 La, 2 Zn and 2 Rh, and corners with 6 La, 1 Cu and 1 Rh. Through its 8 O, La2 shares faces with 1 Zn and 1 Rh, edges with 4 La, 2 Cu and 2 Rh, and corners with 6 La, 1 Zn and 1 Rh. Through its 6 O, Cu shares faces with 2 La, edges with 4 La, and corners with 2 La and 6 Rh. Through its 6 O, Zn shares faces with 2 La, edges with 4 La, and corners with 2 La and 6 Rh. Through its 6 O, Rh1 shares faces with 2 La, edges with 4 La, and corners with 2 La, 2 Cu and 4 Zn. Through its 6 O, Rh2 shares faces with 2 La, edges with 4 La, and corners with 2 La, 4 Cu and 2 Zn.", "The formation energy is relative to double hcp La, Cu's fitted energy, hcp Zn, fcc Rh and O₂'s fitted energy.", "Occupations of the d shells' natural orbitals, out of 1 for each spin, with U = 3 eV on Cu: Cu, majority 1.00 × 2, 0.99, 0.98 × 2 and minority 1.00, 0.99 × 2, 0.96, 0.38.", "The electrons with a U may settle in several states, and this is the lowest that a search found in this cell.", "The band gap is indirect, from the zone-boundary point k = (0.5, −0.5, 0) to the zone-boundary point k = (0, 0, 0.5). Both edges of the gap belong to the minority spin. The least direct gap within one spin lies at a point near k = (0.01, 0.04, 0.19). Here k is in the reciprocal axes of the conventional cell.", "The crystal has moments on Rh, which has no U, and in our tests on such compounds so narrow a gap in r²SCAN+U was typically a seventh of HSE06's."]}, "run_times": {"relaxation_and_ground_state": ["The learned potential PET-MAD, first guess at the structure, which DFT may not use (20 atoms): 13 s on 4 vCPUs (Intel Xeon).", "r²SCAN+U single point, 29 runs: from 7 s (20 atoms, 72 k-points, light settings) to 4.2 min (40 atoms, 180 k-points, spin-polarised) on 16 vCPUs (AMD EPYC), summing to 18 min.", "r²SCAN+U single point, 2 runs (20 atoms, 24 k-points, spin-polarised, light settings): 19 to 20 s each on 4 vCPUs (AMD EPYC).", "r²SCAN+U search for the lowest filling of the orbitals, 2 runs (20 atoms, 12 k-points, spin-polarised, light settings): 24 s to 2.1 min each on 4 vCPUs (AMD EPYC).", "r²SCAN+U relaxation (20 atoms, 150 k-points, spin-polarised, 10 steps): 1.7 min on 16 vCPUs (AMD EPYC).", "r²SCAN+U single point with band energies, 2 runs (20 atoms, 360 k-points, spin-polarised): 61 s (bands at 89 k-points) and 2.8 min (bands at 455 k-points) on 16 vCPUs (AMD EPYC).", "Together these used 6.4 vCPU-hours."]}}